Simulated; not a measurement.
{"series": "Reduction of Sn(IV) with 1 × L, at a net charge of 0, to Sn(II), with no proton", "what_changes": "the ligand L", "about": "These values are gathered from the members' own records, and the series may have further members that aren't given here. A pair of members is compared in the methods that have both. The methods disagree on it if two put it in opposite orders, each by more than any stated margin, and it's otherwise too close to tell if one is within that margin. Signs are counted likewise. A percentage is null where the mean size is within the margin. Agreement between methods doesn't show that they're right.", "quantities": [{"quantity": "standard potential against the hydrogen electrode, in V, with 12 outer waters", "methods_and_checks": ["Single points in def2-TZVPD and SMD water, with any CCSD(T) in a local approximation (DLPNO) and near its basis limit, on B3LYP-D4's structures and vibrations of the lowest forms that a learned potential proposed, at 25 °C. Any CCSD(T) has ωB97M-V's outer waters. All methods share their arrangements, which scatter by about 6 kJ/mol a solute, so small differences between members may be chance. Against 76 potentials that were measured, or follow from measured constants, ωB97M-V's values with 12 outer waters were 0.20 V off on average (34% of their mean size), with a mean error of +0.12. The other methods' average misses were: PBE0-D3(BJ) 0.19, r²SCAN-D4 0.31, CCSD(T) 0.08 (on 12). Between like-charged cases that differ only in the ion or the ligand, the 104 changes were off by 35% of their measured mean size, and 96% of the 83 of 0.2 V or more had the right sign. Within one oxidation state, the 46 changes were off by 14% of their measured mean size, and 100% of the 35 of 0.2 V or more had the right sign. The check of ωB97M-V, whose marks were 0.3 V, 50% and 85%, was passed."], "members": [{"member": "catecholate", "note": "[Sn(C₆H₄O₂)(OH)₂(H₂O)₂] + 2 e⁻ ⇌ [Sn(C₆H₄O₂)(OH)₂]²⁻ + 2 H₂O.", "ωB97M-V": -0.55, "PBE0-D3(BJ)": -0.4, "r²SCAN-D4": -0.5, "CCSD(T)": -0.61}, {"member": "citrate", "note": "[Sn(C₆H₆O₇)(OH)₂(H₂O)₂] + 2 e⁻ ⇌ [Sn(C₆H₄O₇)(H₂O)]²⁻ + 3 H₂O.", "ωB97M-V": -0.01, "PBE0-D3(BJ)": 0.09, "r²SCAN-D4": -0.05}, {"member": "oxalate", "note": "[Sn(C₂O₄)(OH)₂(H₂O)₂] + 2 e⁻ ⇌ [Sn(C₂O₄)(OH)₂]²⁻ + 2 H₂O.", "ωB97M-V": -0.25, "PBE0-D3(BJ)": -0.1, "r²SCAN-D4": -0.22, "CCSD(T)": -0.34}, {"member": "phosphate", "note": "[Sn(H₂PO₄)(OH)₃(H₂O)₂] + 2 e⁻ ⇌ [Sn(HPO₄)(OH)₂]²⁻ + 3 H₂O.", "ωB97M-V": -0.16, "PBE0-D3(BJ)": 0.02, "r²SCAN-D4": -0.13, "CCSD(T)": -0.21}], "agreement": {"margin": 0.05, "all methods": {"on_each_member's_sign": {"agree": 2, "disagree": 0, "too_close_to_tell": 2}, "on_each_pair's_order": {"agree": 6, "disagree": 0}}, "PBE0-D3(BJ) against ωB97M-V": {"on_each_member's_sign": {"agree": 2, "disagree": 0, "too_close_to_tell": 2}, "on_each_pair's_order": {"agree": 6, "disagree": 0}, "mean_difference": 0.145, "mean_absolute_difference_as_percent_of_the_mean_size": 59.8, "mean_absolute_difference_in_changes_between_members_as_percent_of_their_mean_size": 14.0}, "r²SCAN-D4 against ωB97M-V": {"on_each_member's_sign": {"agree": 3, "disagree": 0, "too_close_to_tell": 1}, "on_each_pair's_order": {"agree": 6, "disagree": 0}, "mean_difference": 0.0175, "mean_absolute_difference_as_percent_of_the_mean_size": 15.5, "mean_absolute_difference_in_changes_between_members_as_percent_of_their_mean_size": 15.8}, "CCSD(T) against ωB97M-V": {"on_each_member's_sign": {"agree": 3, "disagree": 0}, "on_each_pair's_order": {"agree": 3, "disagree": 0}, "mean_difference": -0.0667, "mean_absolute_difference_as_percent_of_the_mean_size": 20.8, "mean_absolute_difference_in_changes_between_members_as_percent_of_their_mean_size": 10.3}}}, {"quantity": "standard potential against the hydrogen electrode, in V, with no outer waters", "methods_and_checks": ["Single points in def2-TZVPD and SMD water, with any CCSD(T) in a local approximation (DLPNO) and near its basis limit, on B3LYP-D4's structures and vibrations of the lowest forms that a learned potential proposed, at 25 °C. Each species' form was chosen by ωB97M-V, allowing for outer waters, and so needn't be its lowest without them, or in another method. Against 76 potentials that were measured, or follow from measured constants, ωB97M-V's values with no outer waters were 0.47 V off on average (83% of their mean size), with a mean error of +0.43. The other methods' average misses were: PBE0-D3(BJ) 0.36, r²SCAN-D4 0.27, LC-ωPBE-D3(BJ) 0.44, CCSD(T) 0.29 (on 12). Between like-charged cases that differ only in the ion or the ligand, the 104 changes were off by 29% of their measured mean size, and 99% of the 83 of 0.2 V or more had the right sign. Within one oxidation state, the 46 changes were off by 18% of their measured mean size, and 100% of the 35 of 0.2 V or more had the right sign. The check of ωB97M-V, whose marks were 0.3 V, 50% and 85%, was missed."], "members": [{"member": "catecholate", "note": "[Sn(C₆H₄O₂)(OH)₂(H₂O)₂] + 2 e⁻ ⇌ [Sn(C₆H₄O₂)(OH)₂]²⁻ + 2 H₂O.", "ωB97M-V": -0.38, "PBE0-D3(BJ)": -0.48, "r²SCAN-D4": -0.53, "LC-ωPBE-D3(BJ)": -0.64, "CCSD(T)": -0.54}, {"member": "citrate", "note": "[Sn(C₆H₆O₇)(OH)₂(H₂O)₂] + 2 e⁻ ⇌ [Sn(C₆H₄O₇)(H₂O)]²⁻ + 3 H₂O.", "ωB97M-V": 0.22, "PBE0-D3(BJ)": 0.09, "r²SCAN-D4": 0.01, "LC-ωPBE-D3(BJ)": -0.03}, {"member": "fluoride", "note": "[SnF(OH)₃(H₂O)₂] + 2 e⁻ ⇌ [SnF(OH)₃]²⁻ + 2 H₂O.", "ωB97M-V": -0.49, "PBE0-D3(BJ)": -0.59, "r²SCAN-D4": -0.66, "LC-ωPBE-D3(BJ)": -0.73, "CCSD(T)": -0.67}, {"member": "oxalate", "note": "[Sn(C₂O₄)(OH)₂(H₂O)₂] + 2 e⁻ ⇌ [Sn(C₂O₄)(OH)₂]²⁻ + 2 H₂O.", "ωB97M-V": -0.03, "PBE0-D3(BJ)": -0.13, "r²SCAN-D4": -0.21, "LC-ωPBE-D3(BJ)": -0.28, "CCSD(T)": -0.22}, {"member": "phosphate", "note": "[Sn(H₂PO₄)(OH)₃(H₂O)₂] + 2 e⁻ ⇌ [Sn(HPO₄)(OH)₂]²⁻ + 3 H₂O.", "ωB97M-V": 0.04, "PBE0-D3(BJ)": -0.05, "r²SCAN-D4": -0.15, "LC-ωPBE-D3(BJ)": -0.19, "CCSD(T)": -0.1}], "agreement": {"margin": 0.05, "all methods": {"on_each_member's_sign": {"agree": 2, "disagree": 0, "too_close_to_tell": 3}, "on_each_pair's_order": {"agree": 10, "disagree": 0}}, "PBE0-D3(BJ) against ωB97M-V": {"on_each_member's_sign": {"agree": 3, "disagree": 0, "too_close_to_tell": 2}, "on_each_pair's_order": {"agree": 10, "disagree": 0}, "mean_difference": -0.104, "mean_absolute_difference_as_percent_of_the_mean_size": 44.8, "mean_absolute_difference_in_changes_between_members_as_percent_of_their_mean_size": 4.3}, "r²SCAN-D4 against ωB97M-V": {"on_each_member's_sign": {"agree": 2, "disagree": 0, "too_close_to_tell": 3}, "on_each_pair's_order": {"agree": 10, "disagree": 0}, "mean_difference": -0.18, "mean_absolute_difference_as_percent_of_the_mean_size": 77.6, "mean_absolute_difference_in_changes_between_members_as_percent_of_their_mean_size": 7.6}, "LC-ωPBE-D3(BJ) against ωB97M-V": {"on_each_member's_sign": {"agree": 2, "disagree": 0, "too_close_to_tell": 3}, "on_each_pair's_order": {"agree": 10, "disagree": 0}, "mean_difference": -0.246, "mean_absolute_difference_as_percent_of_the_mean_size": 106.0, "mean_absolute_difference_in_changes_between_members_as_percent_of_their_mean_size": 3.8}, "CCSD(T) against ωB97M-V": {"on_each_member's_sign": {"agree": 2, "disagree": 0, "too_close_to_tell": 2}, "on_each_pair's_order": {"agree": 6, "disagree": 0}, "mean_difference": -0.168, "mean_absolute_difference_as_percent_of_the_mean_size": 71.3, "mean_absolute_difference_in_changes_between_members_as_percent_of_their_mean_size": 8.8}}}]}